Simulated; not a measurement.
{"formula": "CrFe2Ru", "space_group": "P4/mmm", "property": "relaxed structure and formation energy", "method": {"name": "r²SCAN", "program": "dft", "known_error": "On magnetic metals in our tests, it missed measured formation enthalpies by 0.08 eV per atom and volumes by 2% on average. Its competing phases and elements may have used any of our builds. Put on one zero, their energies agreed within 0.13 meV per atom in nine of ten, but about one magnetic run in fifty ended in another state."}, "notes": ["A learned potential took the relaxation's first steps, and DFT finished it. No distortion of lower symmetry was looked for, except any that an order of spins or orbitals brings, so the crystal may be unstable against one.", "The hull is built from a list of measured and predicted phases of these elements, in the same method. Most of those were relaxed by a learned potential and then loosely by DFT, which in a few left the potential's cell as it was.", "In our tests the cohesive energies of 22 transition metals missed by 0.4 eV per atom on average, and a compound carries its elements' errors in proportion.", "The states at the Fermi level are averaged over about 0.1 eV.", "Our list of phases has no other structure of this formula, so none was compared.", "r²SCAN puts the magnetic metals Cr, Fe and Co too low in energy beside many of their compounds, so one that has been made can seem unstable, most of all where that element is among its competing phases. In our tests, the formation energies of CoSb, Co₂P, Zr₂Co, HfCo₂, FeGe, FeSi and Cr₃Si lay about 0.1 to 0.2 eV per atom above measured ones, but those of Pt's alloys with Cr or Fe (CrPt₃, FePt, FePt₃ and Fe₃Pt) lay about as far below.", "The calculation leaves out spin–orbit coupling, which is strong on Ru, and can change or remove the moments, and with them the order and any gap.", "r²SCAN can give a metal moments that are too large, or that the real one lacks, and can choose the wrong order."], "structure": {"cell": {"a": 3.726, "c": 3.684}, "sites": [["Cr", "1a", 0, 0, 0], ["Fe", "2e", 0, 0.5, 0.5], ["Ru", "1c", 0.5, 0.5, 0]], "relaxed_in": "r²SCAN", "before_relaxation": {"source": "a calculated one from the Alexandria database", "space_group": "P4/mmm", "cell": {"a": 3.629, "c": 3.697}, "sites": [["Cr", "1a", 0, 0, 0], ["Fe", "2e", 0, 0.5, 0.5], ["Ru", "1c", 0.5, 0.5, 0]]}}, "values": {"formation_energy_eV_per_atom": 0.099, "energy_above_hull_meV_per_atom": 99, "cohesive_energy_eV_per_atom": 4.68, "band_gap_eV": 0.0, "states_at_fermi_level_per_eV_per_atom": 0.96, "unenhanced_sommerfeld_coefficient_mJ_per_K2_per_mol_of_atoms": 2.27, "density_g_per_cm3": 8.59, "volume_Å3_per_atom": 12.79, "magnetic_order": "ferrimagnetic", "kind_of_order_is_decided_in_this_method": true, "net_moment_μB_per_formula_unit": 3.24, "dimensions_of_bonding": 3, "is_polar": false, "nearest_neighbours_Å": {"Cr–Fe": 2.62, "Fe–Ru": 2.62}, "neighbours": {"Cr": "8 Fe at 2.62 Å and 4 Ru at 2.63 Å [cuboctahedron]", "Fe": "4 Cr at 2.62 Å, 4 Ru at 2.62 Å and 4 Fe at 2.63 Å [cuboctahedron]", "Ru": "8 Fe at 2.62 Å and 4 Cr at 2.63 Å [cuboctahedron]"}, "shortest_distances_of_other_pairs_Å": {"Cr–Cr": 3.68, "Ru–Ru": 3.68}, "lowest_mixture_of_other_formulas": [{"formula": "Fe", "share_of_atoms": 0.5}, {"formula": "Cr", "share_of_atoms": 0.25}, {"formula": "Ru", "share_of_atoms": 0.25}], "energy_above_that_mixture_meV_per_atom": 99}, "notes_on_the_results": {"notes": ["The formation energy is relative to antiferromagnetic bcc Cr, ferromagnetic bcc Fe and hcp Ru."]}, "run_times": {"relaxation_and_ground_state": ["The learned potential PET-OMat, first guess at the structure, which DFT may not use (4 atoms): 11 s on 4 vCPUs (AMD EPYC).", "r²SCAN single point (4 atoms, 200 k-points, spin-polarised): 58 s on 4 vCPUs (AMD EPYC).", "r²SCAN relaxation (4 atoms, 768 k-points, spin-polarised, 7 steps): 20 s on 4 vCPUs (AMD EPYC).", "r²SCAN relaxation, 4 runs (spin-polarised): from 9 s (8 atoms, 384 k-points, 2 steps) to 25 s (8 atoms, 384 k-points, 10 steps) on 16 vCPUs (AMD EPYC), summing to 71 s.", "r²SCAN single point, 11 runs: from 6 s (4 atoms, 864 k-points, light settings) to 28 s (8 atoms, 864 k-points, spin-polarised) on 4 vCPUs (AMD EPYC), summing to 2.8 min.", "r²SCAN single point (8 atoms, 432 k-points, spin-polarised, light settings): 11 s on 16 vCPUs (AMD EPYC).", "r²SCAN single point with band energies (4 atoms, 3,888 k-points, bands at 370 k-points, spin-polarised): 12 s on 16 vCPUs (AMD EPYC).", "Together these used 42 vCPU-minutes."]}}